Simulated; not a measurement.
{"formula": "Rh2AgZn9", "space_group": "P4/mmm", "property": "relaxed structure and formation energy", "method": {"name": "r²SCAN", "program": "dft", "known_error": "On alloys and other crystals with few anions or none in our tests, it missed measured formation enthalpies by 0.05 eV per atom and volumes by 1.5% on average. Its competing phases and elements may have used any of our builds. Put on one zero, their energies agreed within 0.13 meV per atom in nine of ten, but about one magnetic run in fifty ended in another state."}, "notes": ["A learned potential took the relaxation's first steps, and DFT finished it. No distortion of lower symmetry was looked for, except any that an order of spins or orbitals brings, so the crystal may be unstable against one.", "The hull is built from a list of measured and predicted phases of these elements, in the same method. Most of those were relaxed by a learned potential and then loosely by DFT, which in a few left the potential's cell as it was.", "In our tests the cohesive energies of 22 transition metals missed by 0.4 eV per atom on average, and a compound carries its elements' errors in proportion.", "The states at the Fermi level are averaged over about 0.1 eV.", "A label such as Zn1 counts that element's sites, in the structure's order.", "The formation energy is relative to fcc Rh, fcc Ag and hcp Zn.", "Our list of phases has no other structure of this formula, so none was compared."], "values": {"formation_energy_eV_per_atom": -0.253, "energy_above_hull_meV_per_atom": 30, "cohesive_energy_eV_per_atom": 2.5, "band_gap_eV": 0.0, "states_at_fermi_level_per_eV_per_atom": 0.29, "unenhanced_sommerfeld_coefficient_mJ_per_K2_per_mol_of_atoms": 0.68, "density_g_per_cm3": 8.99, "volume_Å3_per_atom": 13.88, "magnetic_order": "none", "dimensions_of_bonding": 3, "is_polar": false, "nearest_neighbours_Å": {"Rh–Zn": 2.64, "Zn–Zn": 2.64, "Ag–Zn": 2.69}, "neighbours": {"Rh": "12 Zn (4 at 2.64, 4 at 2.68 and 4 at 2.69 Å) [cuboctahedron]", "Ag": "12 Zn (4 at 2.69 and 8 at 2.78 Å) [cuboctahedron]", "Zn1": "4 Ag at 2.69 Å and 8 Zn at 2.78 Å [cuboctahedron]", "Zn2": "4 Rh at 2.64 Å and 8 Zn (4 at 2.68 and 4 at 2.69 Å) [cuboctahedron]", "Zn3": "8 Zn (4 at 2.64 and 4 at 2.68 Å) and 4 Rh at 2.69 Å [cuboctahedron]", "Zn4": "8 Zn (2 at 2.64, 4 at 2.69 and 2 at 2.78 Å), 2 Rh at 2.68 Å and 2 Ag at 2.78 Å [cuboctahedron]"}, "shortest_distances_of_other_pairs_Å": {"Rh–Rh": 3.66, "Ag–Ag": 3.81, "Rh–Ag": 3.92}, "lowest_mixture_of_other_formulas": [{"formula": "Rh2Zn11", "space_group": "I-43m", "share_of_atoms": 0.542, "formation_energy_eV_per_atom": -0.275, "structure_is_from": "the Materials Project"}, {"formula": "RhZn3", "space_group": "I4/mmm", "share_of_atoms": 0.333, "formation_energy_eV_per_atom": -0.386, "structure_is_from": "Alexandria"}, {"formula": "Ag2Zn", "space_group": "P-62m", "share_of_atoms": 0.125, "formation_energy_eV_per_atom": -0.038, "structure_is_from": "Alexandria"}], "energy_above_that_mixture_meV_per_atom": 30}, "structure": {"cell": {"a": 3.807, "c": 11.498}, "sites": [["Rh", "2g", 0, 0, 0.3407], ["Ag", "1a", 0, 0, 0], ["Zn", "1c", 0.5, 0.5, 0], ["Zn", "2e", 0, 0.5, 0.5], ["Zn", "2h", 0.5, 0.5, 0.3356], ["Zn", "4i", 0, 0.5, 0.1762]], "relaxed_in": "r²SCAN", "before_relaxation": {"source": "a calculated one from the Alexandria database", "space_group": "P4/mmm", "cell": {"a": 3.854, "c": 11.697}, "sites": [["Rh", "2g", 0, 0, 0.3402], ["Ag", "1a", 0, 0, 0], ["Zn", "1c", 0.5, 0.5, 0], ["Zn", "2e", 0, 0.5, 0.5], ["Zn", "2h", 0.5, 0.5, 0.3364], ["Zn", "4i", 0, 0.5, 0.1764]]}}, "notes_on_the_results": {"notes": ["No lower state came from starting with parallel or opposed spins."]}, "run_times": {"relaxation_and_ground_state": ["The learned potential PET-MAD, first guess at the structure, which DFT may not use (12 atoms): 10 s on 4 vCPUs (Intel Xeon).", "r²SCAN single point, 10 runs (12 atoms): from 8 s (196 k-points, light settings) to 20 s (486 k-points) on 4 vCPUs (AMD EPYC), summing to 2.1 min.", "r²SCAN single point, 4 runs (24 atoms, spin-polarised, light settings): from 12 s (100 k-points) to 24 s (128 k-points) on 16 vCPUs (AMD EPYC), summing to 61 s.", "r²SCAN relaxation, 2 runs (12 atoms): 10 s (256 k-points, 6 steps) and 12 s (486 k-points, 4 steps) on 16 vCPUs (AMD EPYC).", "r²SCAN single point with band energies (12 atoms, 256 k-points, bands at 126 k-points): 14 s on 16 vCPUs (AMD EPYC).", "Together these used 35 vCPU-minutes."]}}